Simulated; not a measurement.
{"formula": "BN", "crystal": "cubic BN", "space_group": "F-43m", "property": "how much a point defect lowers the lattice thermal conductivity", "of": {"defect": "Mg on B's site", "site": "4a (0, 0, 0)", "charge": 1, "unpaired_electrons": 2, "guest's_distance_from_that_site_in_r²SCAN_Å": 0.01, "masses_amu": {"Mg": 24.3, "B": 10.8}, "1e20_per_cm3_as_percent_of_the_atoms": 0.059}, "series": ["Defects on B's site in cubic BN, at a charge of +1, as scatterers of heat", "Mg on B's site in cubic BN, at each charge, as a scatterer of heat", "Mg on B's site in different crystals, at a charge of +1, as a scatterer of heat"], "method": {"programs": "VASP 6.6.1 for the forces, phono3py 4.13 for three-phonon scattering and the Boltzmann equation, FourPhonon 1.3 for four-phonon scattering, and our own scripts for the sum over the three lowest branches, isotope scattering (by Tamura's formula), relaxations, force constants and T-matrix", "steps": ["The defect's spin and starting structure were taken from a separate search of ours in VASP, among several structures.", "It was relaxed in r²SCAN in supercells of 64 and 216 sites, and from r²SCAN's structure in HSE06 and in PBEsol in 64, each at that method's own lattice constants, in a uniform background charge, with its spin held. Its distances and stretching constants are given for the large supercell in r²SCAN, and for the small one in the other two. ", "In each of those, force constants were calculated for the guest and its first neighbours, and for any far-moved or spin-bearing atoms and their neighbours, by moves of ±0.02 Å, with symmetry used for equivalent atoms. In r²SCAN's small supercell that was done for the nearest 17 atoms, out to about the second neighbours, and every method takes the outer ones' part from there. HSE06 and PBEsol take the change from the small supercell to the large one from r²SCAN. Further out, to about 7 Å, the change in the force constants comes from the defect's strain and the pure crystal's third-order constants.", "Each phonon's rate of scattering is the T-matrix's, which holds to all orders for one defect in an endless crystal (after Mingo and others, 2010). It's averaged over the defect's orientations, multiplied by the concentration, and added to the phonon's other rates. A rate that is given for a frequency is a weighted mean over the phonons within about 12% of it, each scaled to it as the fourth power (or within about 20% and as the square, for the pure crystal's). So near a sharp resonance it can be far from the rate at that very frequency. Mass and bonds interfere, so their separate parts don't add up to the whole. A resonance here is a frequency at which one scattering channel's phase shift rises through an odd multiple of π/2, where that channel scatters as strongly as it can. It may be sharp or very broad, and is counted only if the shift goes on by at least 0.1π before it falls back. The shifts are found with the crystal's spectrum smoothed over about 0.2% of its highest frequency, so a resonance that needs a sharper feature of that spectrum, such as a flat band's edge, isn't counted. In 200 tests on coarser grids of frequencies and wavevectors, 96% gave the same result within 3%. In the others the lowest resonance moved by up to 60%, or was found on only one grid.", "The pure crystal was relaxed in each method, at 0 K and with no thermal expansion. HSE06's was relaxed in r²SCAN with the hybrid's change in the forces and stress added, as found in a supercell of 64 atoms.", "Its harmonic force constants come from moving each atom by ±0.02 Å, in r²SCAN in a supercell of 216 atoms. HSE06's and PBEsol's are those, plus the method's own difference from r²SCAN in 64 atoms. Each supercell has one k-point, away from Γ, and a cutoff of 420 eV. The dipoles' long-range part has VASP's Born charges in PBEsol, and the electronic permittivity in r²SCAN from our DFT code. It's multiplied by 0.97 in HSE06 and 0.83 in PBEsol, as fitted to their distant force constants.", "Its third- and fourth-order constants were fitted to the forces in small, randomly shaken supercells, in r²SCAN and in PBEsol. HSE06 has no fit of its own. It takes r²SCAN's, with the third order multiplied by 1.06, the ratio of the two methods' cubic forces in one shaken supercell.", "The conductivity is the lattice's alone, with three-phonon, four-phonon and natural isotope scattering, and is a mean over directions unless one is named. Relaxation times were summed over a mesh of 29,791 wavevectors, except in the three lowest branches, which our own script summed over 6,000 distinct ones that crowd towards Γ. There the three- and four-phonon rates are interpolated, with the three-phonon ones near Γ calculated on meshes two and four times as fine. For longer waves than were calculated, both are taken to fall as the square of the frequency. What the full solution of the Boltzmann equation adds to the relaxation times' result was taken from a mesh of 9,261 wavevectors, and the tunnelling between branches was added."], "known_error": "This method missed our pass mark against measurements at 300 K. For 11 impurities that give few free carriers, r²SCAN's added thermal resistivity is typically off by a factor of 1.6, either way, where the mark was 1.5. The worst three are off by 2.5 to 3, and the conductivity itself typically by 22%. Of 21 pairs of their samples that differ clearly, 15 are in the right order. A twelfth impurity gave no result. It's much worse for dopants that give free carriers. For five in Si, 3C-SiC and GaN, the measured added resistivity is typically four times r²SCAN's, and can be far more, probably because the carriers' own scattering is left out. So these values aren't those of a crystal with that many free carriers. The change in the force constants is cut off beyond the nearest atoms, in every method alike. Against r²SCAN's own forces for a frozen sound wave, on ten dopants, that put the bonds' part of the scattering off by about 10% in the middle of the acoustic band, and by a typical factor of 1.5 (2.7 at worst) at the lowest frequencies tested, either way. Against published calculations of 12 defects, r²SCAN's added resistivity is within 40% for nine. For three shallow dopants it's about two to four times smaller than theirs, which we haven't explained."}, "results": {"r²SCAN": {"mean_conductivity_at_300_K_without_free_carriers_W_per_m_K": {"pure": 788, "1e17 per cm³": 785, "1e18 per cm³": 760, "1e19 per cm³": 626, "1e20 per cm³": 335, "1e21 per cm³": 117}, "defects_per_cm3_that_lower_it_by": {"a tenth": 3.5e+18, "half": 6.4e+19}, "with_1e20_defects_per_cm3": {"fall_at_300_K_percent": 57, "added_thermal_resistivity_at_300_K_m_K_per_kW": 1.7, "conductivity_at_300_K_with_part_of_the_scattering_W_per_m_K": {"the change of mass alone": 548, "the change of the bonds alone": 354}, "other_conductivities_W_per_m_K": {"at 200 K": {"pure": 1530, "with_defects": 552}, "at 400 K": {"pure": 588, "with_defects": 285}, "at 600 K": {"pure": 414, "with_defects": 239}, "with boundaries that limit free paths to 20 nm, at 300 K": {"pure": 67.5, "with_defects": 54.2}, "with boundaries that limit free paths to 100 nm, at 300 K": {"pure": 216, "with_defects": 126}, "with boundaries that limit free paths to 1000 nm, at 300 K": {"pure": 535, "with_defects": 219}}, "below_which_half_of_the_heat_is_carried_by_relaxation_times_at_300_K": {"frequency_THz": {"pure": 11}, "free_path_nm": {"pure": 270}}, "mean_scattering_rates_of_phonons_at_300_K_per_ns": {"3 THz": {"by_the_defects": 0.42, "by_their_mass_alone": 0.027, "by_their_bonds_alone": 0.37, "in_the_pure_crystal": 5.4}, "4 THz": {"by_the_defects": 1.6, "by_their_mass_alone": 0.092, "by_their_bonds_alone": 1.3, "in_the_pure_crystal": 9.0}, "6 THz": {"by_the_defects": 16, "by_their_mass_alone": 0.56, "by_their_bonds_alone": 8.3, "in_the_pure_crystal": 19}, "8 THz": {"by_the_defects": 270, "by_their_mass_alone": 2.4, "by_their_bonds_alone": 44, "in_the_pure_crystal": 27}, "12 THz": {"by_the_defects": 120, "by_their_mass_alone": 32, "by_their_bonds_alone": 250, "in_the_pure_crystal": 39}, "16 THz": {"by_the_defects": 120, "by_their_mass_alone": 71, "by_their_bonds_alone": 130, "in_the_pure_crystal": 69}}}, "lowest_resonance": {"frequency_THz": 8.7}, "the_guest's_neighbours": [{"to": "1 N", "distance_Å": 1.82, "stretching_constant_eV_per_Å2": 20.9}, {"to": "3 N", "distance_Å": 1.84, "stretching_constant_eV_per_Å2": 16.1}], "B's_neighbours_in_the_pure_crystal": [{"to": "4 N", "distance_Å": 1.56, "stretching_constant_eV_per_Å2": 9.3}], "principal_stiffnesses_against_moving_that_atom_alone_eV_per_Å2": {"Mg": [24.9, 24.9, 29.3], "B in the pure crystal": [33.1, 33.1, 33.1]}}, "HSE06": {"mean_conductivity_at_300_K_without_free_carriers_W_per_m_K": {"pure": 879, "1e17 per cm³": 875, "1e18 per cm³": 844, "1e19 per cm³": 685, "1e20 per cm³": 357, "1e21 per cm³": 123}, "defects_per_cm3_that_lower_it_by": {"a tenth": 3.1e+18, "half": 5.8e+19}, "with_1e20_defects_per_cm3": {"fall_at_300_K_percent": 59, "added_thermal_resistivity_at_300_K_m_K_per_kW": 1.7, "conductivity_at_300_K_with_part_of_the_scattering_W_per_m_K": {"the change of mass alone": 613, "the change of the bonds alone": 377}, "other_conductivities_W_per_m_K": {"at 200 K": {"pure": 1720, "with_defects": 588}, "at 400 K": {"pure": 651, "with_defects": 305}, "at 600 K": {"pure": 460, "with_defects": 258}, "with boundaries that limit free paths to 20 nm, at 300 K": {"pure": 69.4, "with_defects": 55.7}, "with boundaries that limit free paths to 100 nm, at 300 K": {"pure": 226, "with_defects": 131}, "with boundaries that limit free paths to 1000 nm, at 300 K": {"pure": 579, "with_defects": 227}}, "below_which_half_of_the_heat_is_carried_by_relaxation_times_at_300_K": {"frequency_THz": {"pure": 11}, "free_path_nm": {"pure": 310}}, "mean_scattering_rates_of_phonons_at_300_K_per_ns": {"3 THz": {"by_the_defects": 0.46, "by_their_mass_alone": 0.026, "by_their_bonds_alone": 0.4, "in_the_pure_crystal": 4.7}, "4 THz": {"by_the_defects": 1.8, "by_their_mass_alone": 0.087, "by_their_bonds_alone": 1.4, "in_the_pure_crystal": 8.4}, "6 THz": {"by_the_defects": 19, "by_their_mass_alone": 0.53, "by_their_bonds_alone": 9.5, "in_the_pure_crystal": 16}, "8 THz": {"by_the_defects": 370, "by_their_mass_alone": 2.2, "by_their_bonds_alone": 56, "in_the_pure_crystal": 23}, "12 THz": {"by_the_defects": 110, "by_their_mass_alone": 29, "by_their_bonds_alone": 230, "in_the_pure_crystal": 35}, "16 THz": {"by_the_defects": 120, "by_their_mass_alone": 69, "by_their_bonds_alone": 130, "in_the_pure_crystal": 65}}}, "lowest_resonance": {"frequency_THz": 8.3}, "the_guest's_neighbours": [{"to": "1 N", "distance_Å": 1.81, "stretching_constant_eV_per_Å2": 21.5}, {"to": "3 N", "distance_Å": 1.85, "stretching_constant_eV_per_Å2": 16.1}], "B's_neighbours_in_the_pure_crystal": [{"to": "4 N", "distance_Å": 1.56, "stretching_constant_eV_per_Å2": 10.5}], "principal_stiffnesses_against_moving_that_atom_alone_eV_per_Å2": {"Mg": [23.8, 23.8, 29.3], "B in the pure crystal": [34.8, 34.8, 34.8]}}, "PBEsol": {"mean_conductivity_at_300_K_without_free_carriers_W_per_m_K": {"pure": 844, "1e17 per cm³": 840, "1e18 per cm³": 811, "1e19 per cm³": 662, "1e20 per cm³": 352, "1e21 per cm³": 123}, "defects_per_cm3_that_lower_it_by": {"a tenth": 3.2e+18, "half": 6.1e+19}, "with_1e20_defects_per_cm3": {"fall_at_300_K_percent": 58, "added_thermal_resistivity_at_300_K_m_K_per_kW": 1.7, "conductivity_at_300_K_with_part_of_the_scattering_W_per_m_K": {"the change of mass alone": 589, "the change of the bonds alone": 373}, "other_conductivities_W_per_m_K": {"at 200 K": {"pure": 1640, "with_defects": 582}, "at 400 K": {"pure": 626, "with_defects": 298}, "at 600 K": {"pure": 436, "with_defects": 249}, "with boundaries that limit free paths to 20 nm, at 300 K": {"pure": 69.5, "with_defects": 55.9}, "with boundaries that limit free paths to 100 nm, at 300 K": {"pure": 225, "with_defects": 131}, "with boundaries that limit free paths to 1000 nm, at 300 K": {"pure": 566, "with_defects": 228}}, "below_which_half_of_the_heat_is_carried_by_relaxation_times_at_300_K": {"frequency_THz": {"pure": 11}, "free_path_nm": {"pure": 290}}, "mean_scattering_rates_of_phonons_at_300_K_per_ns": {"3 THz": {"by_the_defects": 0.45, "by_their_mass_alone": 0.029, "by_their_bonds_alone": 0.38, "in_the_pure_crystal": 5.2}, "4 THz": {"by_the_defects": 1.7, "by_their_mass_alone": 0.097, "by_their_bonds_alone": 1.3, "in_the_pure_crystal": 9.2}, "6 THz": {"by_the_defects": 17, "by_their_mass_alone": 0.6, "by_their_bonds_alone": 8.9, "in_the_pure_crystal": 17}, "8 THz": {"by_the_defects": 320, "by_their_mass_alone": 2.6, "by_their_bonds_alone": 49, "in_the_pure_crystal": 23}, "12 THz": {"by_the_defects": 120, "by_their_mass_alone": 35, "by_their_bonds_alone": 230, "in_the_pure_crystal": 37}, "16 THz": {"by_the_defects": 110, "by_their_mass_alone": 63, "by_their_bonds_alone": 120, "in_the_pure_crystal": 69}}}, "lowest_resonance": {"frequency_THz": 8.6}, "the_guest's_neighbours": [{"to": "1 N", "distance_Å": 1.82, "stretching_constant_eV_per_Å2": 20.4}, {"to": "3 N", "distance_Å": 1.85, "stretching_constant_eV_per_Å2": 16.6}], "B's_neighbours_in_the_pure_crystal": [{"to": "4 N", "distance_Å": 1.56, "stretching_constant_eV_per_Å2": 10.0}], "principal_stiffnesses_against_moving_that_atom_alone_eV_per_Å2": {"Mg": [24.3, 24.3, 28.3], "B in the pure crystal": [33.0, 33.0, 33.0]}}}, "agreement": "At 300 K, 1e20 of these defects per cm³ lower the mean conductivity by 57% in r²SCAN, 59% in HSE06 and 58% in PBEsol. So the methods agree closely on the added resistivity, whose largest value is 1.03 times the smallest. Beside that of the B that it replaces, the guest's mean stiffness is 20% lower in r²SCAN, 26% lower in HSE06 and 22% lower in PBEsol. In every method the change of the bonds alone scatters more than that of mass. The lowest resonance is at 8.7 THz in r²SCAN, 8.3 THz in HSE06 and 8.6 THz in PBEsol.", "structure": {"host": {"cell_in_Å": {"r²SCAN": {"a": 3.613}, "HSE06": {"a": 3.597}, "PBEsol": {"a": 3.607}}, "sites_in_r²SCAN": [["B", "4a", 0.0, 0.0, 0.0], ["N", "4c", 0.25, 0.25, 0.25]], "starting_structure": "a measured one from the Crystallography Open Database"}, "the_guest's_place_in_r²SCAN_as_fractions_of_the_cell": [0.001, 0.001, 0.999], "nearby_atoms_in_r²SCAN_in_Å_from_the_guest_with_x_along_a_and_y_in_the_plane_of_a_and_b": [["Mg", 0.0, 0.0, 0.0], ["N", -1.05, -1.05, 1.05], ["N", 1.06, 1.06, 1.07], ["N", -1.07, 1.06, -1.06], ["N", 1.06, -1.07, -1.06], ["B", 1.84, 1.84, 0.02], ["B", -1.84, 0.01, -1.83], ["B", -0.02, 1.84, -1.84], ["B", 1.83, 0.01, 1.84], ["B", 1.83, -1.84, -0.01], ["B", 0.01, -1.84, -1.83], ["B", 1.84, -0.02, -1.84], ["B", -1.84, 1.83, -0.01], ["B", 0.01, 1.83, 1.84], ["B", -1.84, -1.84, 0.04], ["B", -0.04, -1.84, 1.84], ["B", -1.84, -0.04, 1.84]]}, "notes": {"on all the methods": ["These values are for this defect alone, spread at random, with no clusters or precipitates. The higher concentrations may be far more than the crystal can dissolve.", "A charged defect comes with free carriers or with other defects that balance its charge, and their own scattering is left out, as is any heat that carriers conduct. For a shallow dopant, the free carriers can scatter more than the dopant does.", "The charge's pull on the ions is included only within the supercell. In 16 tests in r²SCAN, carrying it on to 11 Å by Coulomb's law typically raised the added resistivity by about 10% (from −4 to +21%), so it's probably a little low here, unless other charges screen that pull. The rates at the lowest frequencies typically rose by half, and at most nearly threefold, while some others fell. In 56 more tests it moved the lowest resonance by over 10% in about a tenth, and at most by a factor of two.", "Scattering by the defect's spin, or by its hopping between equivalent distortions, is left out.", "Spin–orbit coupling is left out.", "In r²SCAN, the added resistivity at 1e20 per cm³ changes by 1.7% without the finest mesh of wavevectors, by relaxation times, and by 1% if the second neighbours' own force constants come from the strain alone.", "The pure crystal's own force constants and scattering rates were calculated once beforehand, in 86 core-hours, which the runs below leave out.", "VASP prints its BRMIX warning once in a charged cell's first, rough run, since that starts from neutral atoms' density. That one is harmless."], "on r²SCAN": ["Its highest filled level lies only 0.22 eV below the lowest empty one of that spin. The force constants are sensitive to that gap, and phonons may also scatter by exciting the electrons, which is left out."]}, "run_times": ["r²SCAN relaxation in VASP, 2 runs (64 to 216 atoms): 393 to 1,695 s each on 32 vCPUs (AMD EPYC).", "r²SCAN relaxation in VASP, 2 runs (64 atoms): 59 to 226 s each on 16 vCPUs (AMD EPYC).", "r²SCAN force constants in VASP (64 atoms): 862 s on 16 vCPUs (AMD EPYC).", "the change in the force constants, and the supercell's stability, 4 runs: 1 to 2 s each on 4 vCPUs (AMD EPYC).", "r²SCAN force constants in VASP, 3 runs (216 atoms): 918 to 1,057 s each on 32 vCPUs (AMD EPYC, Intel Xeon).", "the T-matrix, and the Boltzmann equation in phono3py, 3 runs: 267 to 408 s each on 16 vCPUs (AMD EPYC, Intel Xeon).", "the scattering's phase shifts, for any resonances, 3 runs: 106 to 111 s each on 16 vCPUs (Intel Xeon).", "HSE06 relaxation in VASP (64 atoms): 524 s on 16 vCPUs (AMD EPYC).", "HSE06 single point, with the orbitals' phases, in VASP (64 atoms): 154 s on 16 vCPUs (AMD EPYC).", "HSE06 force constants in VASP (64 atoms): 1,627 s on 16 vCPUs (AMD EPYC).", "PBEsol relaxation in VASP (64 atoms): 57 s on 16 vCPUs (Intel Xeon).", "PBEsol force constants in VASP (64 atoms): 311 s on 16 vCPUs (AMD EPYC)."]}